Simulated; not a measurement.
{"formula": "HgBeTe2", "space_group": "I-42d", "property": "surface energy and band edges", "of": {"face": "(1 0 1)", "termination": "half a plane of Te, with Hg at 0.68 Å beneath it as cut"}, "method": {"name": "r²SCAN+rVV10 on a slab, with HSE06 for the band edges that are marked so", "program": "dft", "known_error": "In our tests on ten faces, ionisation energies were on average 0.4 eV off in HSE06 and 0.8 in r²SCAN, and up to 1.1 and 1.7 too low (MgO), and seven faces' affinities 0.3 and 0.4 eV off on average, and up to 0.9 and 1.2; the surface energy is untested."}, "notes": ["The band edges are the crystal's own, and leave out the face's states in the gap.", "The cut leaves half of one plane on each side, and a face that ends in a whole plane can have very different values.", "The cut breaks 7.4 Hg–Te (2.82 Å) and 2.5 Be–Te (2.45 Å) bonds per nm², for the two new faces together.", "The slab is bare and stoichiometric. A learned potential (PET-OMat) chose its cut and starting positions, from which r²SCAN+rVV10 relaxed it, with its middle held. A reconstruction may have been missed.", "The remaining notes are on the crystal's structure and ground state.", "The gap in r²SCAN+rVV10 is typically 20 to 30% too narrow, by our tests.", "With spin–orbit coupling a gap in r²SCAN+rVV10 is usually too narrow, so it needn't be nearer the real one than the gap without."], "caution": "Some of these results are doubtful; see the notes after them.", "structure": {"cell": {"a": 6.127, "c": 11.804}, "sites": [["Hg", "4a", 0, 0, 0], ["Be", "4b", 0, 0, 0.5], ["Te", "8d", 0.3021, 0.25, 0.125]], "relaxed_in": "r²SCAN+rVV10", "starting_structure": "a calculated one from the Alexandria database", "slab": {"atoms": 64, "thickness_A": 21.8, "surface_cell": {"a": 6.13, "b": 13.3, "gamma": 90.0}}}, "values": {"surface_energy_J_per_m2": 0.56, "ionisation_energy_eV": 5.56, "electron_affinity_eV": 4.11, "ionisation_energy_hse06_eV": 5.81, "electron_affinity_hse06_eV": 3.9, "gap_at_face_eV": 1.13, "filled_surface_states_above_valence_top_eV": 0.32, "tensile_surface_stress_averaged_over_directions_N_per_m": 0.0, "outer_atoms_move_out_from_slab_middle_A": {"Te": 0.02}}, "ground_state": {"method": "r²SCAN+rVV10", "program": "dft", "energy_above_hull_meV_per_atom": 13, "magnetic_order": "none"}, "notes_on_the_results": {"notes": ["Relaxing moves Hg atoms by up to 1.1 Å, so the values are of a face that has rearranged, and may no longer end as it was cut.", "The values leave out spin–orbit coupling, which takes the crystal's gap from 1.45 to 1.18 eV, and can move both band edges.", "Another cut of this face gives 0.55 J/m², as the mean of its two sides."]}, "run_times": {"this_property": ["The learned potential PET-OMat, first guess at the structure, which DFT may not use (8 atoms): 8 s on 4 vCPUs (AMD EPYC).", "The learned potential PET-OMat, screening and relaxations of candidate slabs, 3 runs (at most 128 atoms): from 49 s (1 face) to 4.9 min (13 faces) on 16 vCPUs, summing to 7.1 min.", "r²SCAN+rVV10 relaxation in a fixed cell (24 atoms, 9 k-points, cell with vacuum, 4 steps): 1.8 min on 4 vCPUs (Intel Xeon Platinum 8259CL).", "r²SCAN+rVV10 relaxation in a fixed cell, 9 runs (cell with vacuum): from 33 s (40 atoms, 3 k-points, 5 steps) to 2.4 min (64 atoms, 8 k-points, 6 steps) on 16 vCPUs (AMD EPYC), summing to 13 min.", "r²SCAN+rVV10 single point, 8 runs: from 6 s (8 atoms, 54 k-points) to 92 s (24 atoms, 9 k-points, cell with vacuum) on 4 vCPUs, summing to 5.9 min.", "r²SCAN+rVV10 single point, 19 runs: from 22 s (48 atoms, 4 k-points, cell with vacuum) to 5.3 min (64 atoms, 40 k-points, cell with vacuum) on 16 vCPUs (AMD EPYC), summing to 28 min.", "r²SCAN+rVV10 single point with band energies, 5 runs (cell with vacuum): from 82 s (40 atoms, 9 k-points, bands at 20 k-points) to 3.1 min (64 atoms, 12 k-points, bands at 17 k-points) on 16 vCPUs (AMD EPYC), summing to 12 min.", "r²SCAN+rVV10 single point with band energies, 2 runs (8 atoms, bands at 1 k-point): 9 s (32 k-points) and 10 s (75 k-points) on 4 vCPUs (AMD EPYC).", "HSE06 single point with band energies (8 atoms, 75 k-points, bands at 3 k-points): 37 s on 16 vCPUs (AMD EPYC).", "HSE06 single point, 2 runs (cell with vacuum): 7.3 min (24 atoms, 4 k-points) and 28 min (40 atoms, 2 k-points) on 16 vCPUs (AMD EPYC).", "HSE06 single point, 3 runs (48 atoms, cell with vacuum): from 11 min (2 k-points) to 34 min (6 k-points) on 32 vCPUs (AMD EPYC), summing to 71 min.", "Together these used 64 vCPU-hours.", "These runs were for 6 cuts of its faces together."]}}